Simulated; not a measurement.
{"formula": "Gd3Al5O12", "space_group": "Ia-3d", "property": "vacancy", "of": {"defect": "O vacancy", "charge": 0}, "method": {"name": "r²SCAN supercell, relaxed in a fixed cell", "program": "dft", "known_error": "In 25 pure metals the vacancy's energy was 0.3 eV from the measured one on average and up to 1.1 eV off, and O's in twelve oxides 0.8 eV and up to 1.9; no alloy or metallic compound was checked, and of magnetic compounds only two oxides, whose O vacancies were 0.3 and 0.9 eV too high."}, "notes": ["It is in an antiferromagnetic supercell of 80 atoms that repeats every 10.5 Å.", "In the compound the chemical potential of O is at most its element's, and wherever it is lower, the vacancy costs less by as much.", "Only the neutral defect was calculated, though in a crystal with a gap a charged one may cost less.", "The remaining notes are on the crystal's structure and ground state.", "The gap in r²SCAN is typically 20 to 30% too narrow, by our tests.", "r²SCAN can choose the wrong magnetic order, or give one to a crystal that really has none."], "caution": "The crystal's structure or ground state is in some doubt; see the notes after the results.", "structure": {"cell": {"a": 12.107}, "sites": [["Gd", "24c", 0.125, 0, 0.25], ["Al", "16a", 0, 0, 0], ["Al", "24d", 0.375, 0, 0.25], ["O", "96h", 0.0317, 0.049, 0.6483]], "relaxed_in": "r²SCAN", "starting_structure": "a calculated one from the Materials Project"}, "values": {"formation_energy_with_its_atom_put_in_its_element_eV": 6.93, "the_same_with_no_atom_moved_eV": 7.07, "element_as": "O₂ molecules", "change_of_net_moment_muB": 0.0}, "ground_state": {"method": "r²SCAN", "program": "dft", "energy_above_hull_meV_per_atom": 0, "magnetic_order": "antiferromagnetic", "kind_of_order_is_decided_in_this_method": false}, "notes_on_the_results": {"notes": ["A magnetic order or a slight distortion makes its O atoms unlike, and this is the cheapest that was calculated.", "Relaxing moves the nearest atoms: 2 Al by between 0.14 Å inwards and 0.06 Å outwards.", "The crystal's gap in r²SCAN is 4.81 eV, and the vacancy leaves 2.0 electrons in it, about 2.6 eV above the valence band.", "A learned potential (PET-OMat) gave DFT its first guesses, and found no other low minimum by pushing the atoms around this vacancy. Also relaxed: another O, at the same energy (its largest move is Al's 0.14 Å and its highest filled level lies about 2.6 eV above the valence band); a third O, at the same energy (its largest move is Al's 0.14 Å and its highest filled level lies about 2.6 eV above the valence band); a fourth O, at the same energy (its largest move is Al's 0.14 Å and its highest filled level lies about 2.6 eV above the valence band); a further O, at the same energy; a further O, at the same energy.", "The remaining notes are on the crystal's structure and ground state.", "The magnetic order is undecided, since the lowest states are too close to rank with confidence.", "The gap depends on the order: in r²SCAN and on the same k-points, another state, with a net moment of 7.0 μB per formula unit, has a gap that is 0.13 eV narrower."]}, "run_times": {"this_property": ["The learned potential PET-OMat, relaxations of a supercell with a vacancy (79 atoms, 6 defect positions): 93 s on 16 vCPUs (AMD EPYC).", "r²SCAN relaxation in a fixed cell, 7 runs (2×2×2 k-mesh, spin-polarised): from 41 s (80 atoms, 4 steps) to 70 s (79 atoms, 6 steps) on 16 vCPUs (AMD EPYC), summing to 7.0 min.", "r²SCAN single point, 14 runs (spin-polarised): from 18 s (80 atoms, 2×2×2 k-mesh) to 2.1 min (79 atoms, 3×3×3 k-mesh) on 16 vCPUs (AMD EPYC), summing to 16 min.", "Together these used 6.4 vCPU-hours.", "Its runs, timed or not, include those on the perfect crystal, but not any shared ones behind its element's energy."]}}